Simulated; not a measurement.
{"formula": "Zr3Pd2PtIn3", "space_group": "P-62m", "property": "optical response and colour of a metal", "method": {"name": "r²SCAN", "program": "dft", "known_error": "In our tests on 21 metals, its reflectance near 633 nm missed the measured one by 4 percentage points in the median, but by 19 to 28 in copper, TiN and AuAl₂, and in an earlier test by 38 in VN."}, "notes": ["The spectrum is that of independent particles, without local fields or spin–orbit coupling. The free electrons' damping isn't calculated, but taken as 0.1 eV. The transitions between bands are smeared by 0.1 eV, and their lifetimes, which would smooth peaks and dips, are left out.", "A reflectance is a flat surface's at normal incidence, and the colour is that of its mirror reflection in daylight. They and ε are means over polarisations. The film is free-standing and has that mean ε, and the sunlight is AM1.5G. The sphere is far smaller than the wavelength, and a value for a range is a mean over photon energy.", "The lowest plasmon is taken as the first energy at which ε₁ rises through zero with an ε₂ under 2, or under 5 if that zero is sharp. The strongest peak of energy loss can lie far higher. Over 8 eV ε₁ often grazes zero, so the plasmon can be many eV wide, and another zero could have counted. Its energy hasn't been tested against measurement."], "caution": "Some of these results are doubtful; see the notes after them.", "structure": {"cell": {"a": 7.465, "c": 3.648}, "sites": [["Zr", "3f", 0.3937, 0, 0], ["Pd", "2d", "1/3", "2/3", 0.5], ["Pt", "1a", 0, 0, 0], ["In", "3g", 0.7288, 0, 0.5]], "relaxed_in": "r²SCAN", "starting_structure": "a calculated one from the Open Quantum Materials Database"}, "values": {"unscreened_plasma_energy_of_free_electrons_eV": 2.53, "least_unscreened_plasma_energy_over_polarisations_eV": 0.67, "polarisation_of_plasmon_and_onset": "along c", "lowest_plasmon_eV": 12.41, "interband_onset_eV": null, "reflectance_percent": {"450 nm": 49, "550 nm": 56, "633 nm": 58, "650 nm": 59}, "permittivity_at_633_nm": {"ε1": 2.1, "ε2": 29}, "interband_ε2": {"0.5 eV": 17, "0.75 eV": 28, "1 eV": 23, "1.25 eV": 28, "1.5 eV": 28, "2 eV": 27, "3 eV": 16, "5 eV": 11}, "colour_CIELAB": {"L*": 79, "a*": 0, "b*": 6, "C*": 6}, "sunlight_absorbed_by_an_opaque_piece_percent": 45, "daylight_through_a_10_nm_film_percent": 19, "width_of_hyperbolic_range_eV": 0.29, "absorption_of_a_small_sphere_in_water_um2_per_um3": {"400 to 700 nm": 13, "700 to 1350 nm": 3.4}, "mean_interband_ε2_from_800_to_2500_nm": 26}, "ground_state": {"method": "r²SCAN", "program": "dft", "energy_above_hull_meV_per_atom": 40, "magnetic_order": "none"}, "notes_on_the_results": {"notes": ["The free electrons' plasma energy is 2.53 eV (0.7 across c and 4.3 along c). The plasmon is given for light polarised along c, where the crystal conducts best. That polarisation's ε₁ first rises through zero at 0.71 eV, but with an ε₂ of 18 that is too damped to count as a plasmon. The lowest zero that is sharp, or has little loss, is the plasmon at 12.41 eV.", "Up to 8 eV, the mean ε₂ of the transitions between bands has local peaks of 29 at 0.7 eV and 34 at 1.8 eV. For light polarised along c, the ε₂ of the transitions between bands is already over 1 at 0.3 eV, the lowest energy that is looked at, so no onset is given. A clear window, in which it stays under 1 just above the plasmon, is looked for only where the plasmon lies under 5 eV.", "The absorption of a small sphere of it in water has no strong, clear peak between 0.5 and 5 eV, but rises to 50 μm² per μm³ by 5 eV. The sphere's plasmon needs ε₁ near −3.5 and a small ε₂.", "From 0.3 eV, the lowest energy that is looked at, to 0.59 eV the crystal is hyperbolic: ε₁ is negative for one polarisation and positive for another, and in both larger in size than ε₂. The loss matters least at 0.33 eV, where ε is 49 + 7.2i across c and −120 + 52i along c. Its upper end is set by the negative ε₁, and just beyond it ε is −16 + 17i along c.", "Its free electrons move almost only along one direction. Such a metal often opens a gap by a Peierls distortion, which needs a larger cell or less symmetry than the relaxation allows."]}, "run_times": {"this_property": ["r²SCAN single point with independent-particle optics (9 atoms, 432 k-points, 148 bands, k·p interpolation between the k-points): 2.1 min on 4 vCPUs (AMD EPYC)."]}}